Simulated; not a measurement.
{"formula": "VFe5Ni6", "space_group": "C2/m", "property": "Bader charges", "method": {"name": "r²SCAN, with Bader's analysis of the density", "program": "our DFT code", "known_error": "In our tests on over 100 crystals, our DFT code's and VASP's mean charges of an element differed by 0.01 e in the median, and by about 0.3 e at most, in perchlorates, where our DFT code's match a calculation with all the electrons."}, "notes": ["Sites are numbered by element in the order of the structure's list, and are given only where an element's atoms differ by 0.05 e or more.", "A Bader charge is not an oxidation state: in a salt it's usually smaller, and in an alloy it also counts how the atoms share the space.", "Our own script averages the atoms' charges, and gives any maximum of the density on a bond between two like atoms of a non-metal or metalloid to those atoms.", "Electrons between the atoms, as in an electride, count as an atom's unless the density has a maximum there.", "The remaining notes are on the crystal's structure and ground state.", "r²SCAN puts the magnetic metals Cr, Fe and Co too low in energy beside many of their compounds, so one that has been made can seem unstable, most of all where that element is among its competing phases.", "r²SCAN can give a metal moments that are too large, or that the real one lacks, and can choose the wrong order."], "values": {"mean_charges_e": {"V": 1.03, "Fe": 0.27, "Ni": -0.4}, "charges_of_unlike_sites_e": {"Fe1": 0.16, "Fe2": 0.26, "Fe3": 0.34, "Ni1": -0.44, "Ni2": -0.38}, "mean_basin_volumes_Å3": {"V": 9.5, "Fe": 10.8, "Ni": 11.9}}, "structure": {"cell": {"a": 12.33, "b": 5.008, "c": 4.377, "beta": 90.48}, "sites": [["V", "2a", 0, 0, 0], ["Fe", "2b", 0, 0.5, 0], ["Fe", "4i", 0.1661, 0, 0.3331], ["Fe", "4i", 0.3338, 0, 0.6704], ["Ni", "4h", 0, 0.2518, 0.5], ["Ni", "8j", 0.1671, 0.2508, 0.831]], "relaxed_in": "r²SCAN", "starting_structure": "a calculated one from the Alexandria database"}, "ground_state": {"method": "r²SCAN", "program": "our DFT code", "energy_above_hull_meV_per_atom": 20, "magnetic_order": "ferrimagnetic"}, "run_times": {"this_property": ["Our DFT code, r²SCAN single point with Bader charges (12 atoms, 640 k-points, spin-polarised): 83 s on 16 vCPUs (AMD EPYC)."]}}